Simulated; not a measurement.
{"formula": "LiMn(CO3)2", "space_group": "P-1", "property": "electric field gradients and quadrupole couplings", "method": {"name": "r²SCAN+U (U = 1.7 eV on Mn)", "program": "dft", "known_error": "In our tests on 74 crystals, none a known magnet or with a U, 83 quadrupole couplings lay typically 10% from the measured ones, but small ones can be far off, and in four salts with nearly degenerate d orbitals Fe's Mössbauer splittings were mostly 1.6 to 3 times too large."}, "notes": ["The gradients are for atoms at rest. Vzz is the tensor's principal value of largest size. A coupling is the size of eQVzz/h, for the isotope's tabulated quadrupole moment Q (Stone, IAEA, INDC(NDS)-0833, 2021). A site's number counts its element's sites in the structure's order.", "The gradients are those of the magnetic state, whose order, uneven filling of the orbitals or slight distortion can give a site a gradient or an asymmetry that the structure's symmetry forbids. Where it makes a site's atoms differ, the largest is given. An NQR line leaves out the hyperfine field of that order, which would split it.", "The remaining notes are on the crystal's structure and ground state.", "In our tests on oxides, the gap in r²SCAN with a U missed measured ones by 0.5 eV on average, and was about as often too wide as too narrow.", "r²SCAN+U can choose the wrong magnetic order, or give one to a crystal that really has none."], "caution": "Some of these results are doubtful; see the notes after them.", "values": {"sites": {"Li": {"Vzz_1e21_V_per_m2": -0.135, "asymmetry": 0.41, "isotope": "7Li", "quadrupole_coupling_size_MHz": 0.131, "highest_NQR_line_MHz": 0.067}, "Mn": {"Vzz_1e21_V_per_m2": -4.2, "asymmetry": 0.11, "Vzz_axis": "at 80° to its shortest bond (to O)", "isotope": "55Mn", "quadrupole_coupling_size_MHz": 33.5, "highest_NQR_line_MHz": 10.0}, "C": {"Vzz_1e21_V_per_m2": 2.88, "asymmetry": 0.31}, "O1": {"Vzz_1e21_V_per_m2": 12.4, "asymmetry": 0.89, "isotope": "17O", "quadrupole_coupling_size_MHz": 7.67, "highest_NQR_line_MHz": 2.07}, "O2": {"Vzz_1e21_V_per_m2": -12.1, "asymmetry": 0.9, "isotope": "17O", "quadrupole_coupling_size_MHz": 7.5, "highest_NQR_line_MHz": 2.02}, "O3": {"Vzz_1e21_V_per_m2": 12.4, "asymmetry": 0.73, "isotope": "17O", "quadrupole_coupling_size_MHz": 7.65, "highest_NQR_line_MHz": 2.12}}}, "structure": {"cell": {"a": 4.531, "b": 4.646, "c": 5.608, "alpha": 68.12, "beta": 66.43, "gamma": 61.99}, "sites": [["Li", "1a", 0, 0, 0], ["Mn", "1h", 0.5, 0.5, 0.5], ["C", "2i", 0.2308, 0.2534, 0.2639], ["O", "2i", 0.0505, 0.4784, 0.7294], ["O", "2i", 0.2426, 0.9847, 0.2483], ["O", "2i", 0.4931, 0.73, 0.7327]], "relaxed_in": "r²SCAN+U (U = 1.7 eV on Mn)", "starting_structure": "a calculated one from the Materials Project"}, "ground_state": {"method": "r²SCAN+U", "program": "dft", "energy_above_hull_meV_per_atom": 0, "magnetic_order": "antiferromagnetic"}, "notes_on_the_results": {"notes": ["By Löwdin's projections, Mn's d orbitals hold 4.96 electrons, and dxy + dx²−y² − (dxz + dyz)/2 − dz² is −0.40, with z along the axis of Vzz. These counts move charge from anions to cations, so they compare only between sites with like neighbours, and to about 0.03 electron. A positive imbalance makes Vzz more positive, but uneven p orbitals, which aren't counted, often outweigh it.", "Where the asymmetry is near 1, Vzz's sign and axis say little.", "The remaining notes are on the crystal's structure and ground state.", "The electrons with a U may settle in several states, and this is the lowest that a search found in this cell."]}, "run_times": {"this_property": ["r²SCAN+U single point with electric field gradients (20 atoms, 216 k-points, spin-polarised): 46 s on 16 vCPUs (Intel Xeon).", "r²SCAN+U single point (20 atoms, 216 k-points, spin-polarised): 37 s on 16 vCPUs (AMD EPYC).", "Together these used 22 vCPU-minutes."]}}